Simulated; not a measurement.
{"formula": "Y4IrPd3", "space_group": "P4/mmm", "property": "plasma frequency and Fermi velocity", "method": {"name": "r²SCAN", "program": "The DFT code and BoltzTraP2 26.3.1", "known_error": "In our tests on 28 metals, its plasma frequencies missed the measured ones by 13% in the median and were mostly too high, most of all in the magnets Fe and FeSn, at 1.7 and 2.6 times the measured."}, "notes": ["BoltzTraP2 interpolated the bands from 795 irreducible k-points. The sums over the Fermi surface are at 300 K, without spin–orbit coupling. The plasma frequency is Drude's, unscreened. All electrons are taken to have one mean free path λ, which isn't calculated. Correlations that make electrons heavier are left out."], "values": {"plasma_frequency_eV": 5.66, "rms_fermi_velocity_1e5_m_per_s": 6.9, "resistivity_times_mean_free_path_1e-16_ohm_m2": 11.0, "lowest_plasma_frequency_eV": 5.24, "highest_plasma_frequency_eV": 5.86, "resistivity_times_mean_free_path_along_best_axis_1e-16_ohm_m2": 9.99, "resistivity_times_mean_free_path_along_worst_axis_1e-16_ohm_m2": 14.0}, "structure": {"cell": {"a": 3.467, "c": 13.992}, "sites": [["Y", "2g", 0, 0, 0.1192], ["Y", "2g", 0, 0, 0.3733], ["Ir", "1c", 0.5, 0.5, 0], ["Pd", "1d", 0.5, 0.5, 0.5], ["Pd", "2h", 0.5, 0.5, 0.2488]], "relaxed_in": "r²SCAN", "starting_structure": "a calculated one from the Alexandria database"}, "ground_state": {"method": "r²SCAN", "program": "dft", "energy_above_hull_meV_per_atom": 29, "magnetic_order": "none"}, "notes_on_the_results": {"notes": ["The plasma frequency is 5.86 eV in the ab plane and 5.24 along c, with a root mean square of 5.66. On their own k-mesh, these sums have 0.54 states per eV and atom at the Fermi level.", "The resistivity times λ is 9.99 × 10⁻¹⁶ Ω m² in the ab plane and 14.0 along c, with a harmonic mean of 11.0."]}, "run_times": {"this_property": ["r²SCAN single point with band energies, 2 runs (8 atoms, 256 k-points): 18 s (bands at 63 k-points) and 23 s (bands at 128 k-points) on 4 vCPUs (AMD EPYC).", "r²SCAN single point with band energies, 5 runs (8 atoms, 256 k-points): from 8 s (bands at 315 k-points) to 17 s (bands at 795 k-points) on 16 vCPUs (AMD EPYC), summing to 59 s.", "BoltzTraP2, band interpolation and Boltzmann transport, 4 runs (8 atoms, 6 bands): from 8 s (128 irreducible k-points) to 12 s (795 irreducible k-points) on 4 vCPUs (AMD EPYC), summing to 39 s.", "Together these used 21 vCPU-minutes."]}}